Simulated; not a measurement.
{"formula": "Sr6TiO8", "space_group": "Fm-3m", "property": "point defect", "of": {"defect": "interstitial Ti"}, "method": {"name": "HSE06 supercell at one k-point, with the atoms held where r²SCAN left them after a search in PBEsol, and corrected for its size", "program": "VASP 6.6.1, with our DFT code for the band gap and the permittivities, and pydefect 0.10.1 for the correction"}, "notes": ["Charges from +4 to +2 were calculated, in a supercell of 60 atoms whose images lie 10.0 Å apart. There, at one mean-value k-point, away from Γ, VASP relaxed eight defect structures with PBEsol, and then, with r²SCAN, the best at each charge that the defect held. A relaxation stops, often at its first step in the second functional, once it is predicted to gain under 4 meV more in the first or 8 meV in the second, and that gain is counted. One that runs out of steps may have up to 50 meV left. The size correction (after Kumagai and Oba) uses a static permittivity of 21.", "Where Ti has a partly filled d or f shell, its levels are less sure, since its structures and spins come from semilocal functionals, and a hybrid too can misplace such a shell.", "Each charge's spin was chosen at a k-point that splits degenerate levels, and in PBEsol unless another came close there, so a higher one may be the true one. Only its likeliest places were calculated, so a lower one may have been missed. Only the nearest neighbours are listed, so longer bonds may be left out.", "In such a compound of Ti, HSE06's gap may be too wide as well as too narrow, and the levels' depths err with it.", "The remaining notes are on the crystal's structure and ground state.", "In a wide-gap oxide of Ti, V, Nb, Ta, Mo or W, the gap in r²SCAN is typically 0 to 15% below the measured edge of absorption, by our tests."], "caution": "Some of these results are doubtful; see the notes after them.", "structure": {"cell": {"a": 10.024}, "sites": [["Sr", "24d", 0, 0.25, 0.25], ["Ti", "4a", 0, 0, 0], ["O", "8c", 0.25, 0.25, 0.25], ["O", "24e", 0.203, 0, 0]], "relaxed_in": "r²SCAN", "starting_structure": "a guess, made by putting other elements into a structure that a learned potential had relaxed, and scaling its cell"}, "values": {"host_band_gap_eV": 4.75, "stable_charges": null, "transition_levels": [{"charges": "+4/+3", "above_valence_band_eV": 2.2, "below_conduction_band_eV": 2.55}, {"charges": "+3/+2", "above_valence_band_eV": 3.66, "below_conduction_band_eV": 1.08}, {"charges": "+2/+1", "above_valence_band_eV": null, "below_conduction_band_eV": null}, {"charges": "+1/0", "above_valence_band_eV": null, "below_conduction_band_eV": null}]}, "ground_state": {"method": "r²SCAN", "program": "our DFT code", "energy_above_hull_meV_per_atom": 74, "magnetic_order": "none"}, "notes_on_the_results": {"notes": ["VASP then ran HSE06 on three of the defect's structures and on the perfect cell, with the atoms held. Those are the states that were stable in r²SCAN or might become so, with any other spin that lay lowest in PBEsol but that neither of the two could hold, and the hybrid hasn't tested any other charge. The valence-band top is the perfect cell's highest level, moved by r²SCAN's step from its k-point to the true top, and the gap of 4.7 eV is HSE06's by our DFT code.", "As the Fermi level rises through the gap, the defect's charge seems to go from +4 to +3, then +2, then +1, then 0. (+4/+3) lies 2.20 eV above the valence-band top and 2.55 eV below the conduction-band bottom. (+3/+2) lies 3.66 eV above the valence-band top and 1.08 eV below the conduction-band bottom. (+2/+1) isn't settled: at a charge of +1, its electron might trap itself in so polar a crystal, and no distortion that would trap it was calculated. (+1/0) isn't settled: at a charge of +1, its electron might trap itself in so polar a crystal, and no distortion that would trap it was calculated. It isn't known whether the defect can turn negative.", "Counting from the valence-band top, the study from r²SCAN's energies, in the same gap, has (+4/+3) at 2.38 eV; (+3/+2) at 3.66 eV; (+2/+1) not settled; (+1/0) not settled. Not all of that study's levels are settled.", "At a charge of +4, it has 3 O at 1.79 Å, and 3 O atoms have moved 1.1 Å towards it. At a charge of +3, with one unpaired electron and 85% of the atoms' spin on one Ti, it has 3 O at 1.83 Å, and 3 O atoms have moved 1.0 Å towards it. At a charge of +2, it has 3 O at 1.85 Å, and 3 O atoms have moved 1.0 Å towards it."], "on_the_method": {"known_error": "This sort of defect wasn't checked systematically, but donors' levels deeper than 0.1 eV were 0.3 eV from measured ones on average, and anion vacancies' 0.5 eV."}}, "run_times": {"this_property": ["Our DFT code, r²SCAN single point (15 atoms, 4×4×4 k-mesh): 6 s on 4 vCPUs (AMD EPYC).", "Our DFT code, HSE06 single point with band energies (15 atoms, 3×3×3 k-mesh, bands at 1 k-point): 20 s on 16 vCPUs (AMD EPYC).", "Our DFT code, r²SCAN single point with band energies (15 atoms, 4×4×4 k-mesh, bands at 4 k-points): 7 s on 4 vCPUs (AMD EPYC).", "Our DFT code, r²SCAN DFPT Γ-point phonons, permittivity and Born charges with their ground state (15 atoms, 4×4×4 k-mesh, further k-points of its own for the field's response): 46 s on 16 vCPUs (AMD EPYC).", "pydefect, finite-size charge corrections, 14 runs: 2 to 3 s each on 4 vCPUs (AMD EPYC), summing to 34 s.", "Its runs, timed or not, include those on the perfect crystal, and the semilocal search for the defect's structures."]}}